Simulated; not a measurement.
{"formula": "YIr2Si2", "space_group": "P4/nmm", "property": "vacancy", "of": {"defect": "Si vacancy", "site": ["Si", "2b", 0.75, 0.25, 0.5], "charge": 0}, "method": {"name": "r²SCAN supercell, relaxed in a fixed cell", "program": "dft", "known_error": "In 25 pure metals the vacancy's energy was 0.3 eV from the measured one on average and up to 1.1 eV off; no alloy or metallic compound was checked, and of magnetic compounds only two oxides, whose O vacancies were 0.3 and 0.9 eV too high."}, "notes": ["It is in a supercell of 80 atoms that repeats every 11.6 Å.", "In the compound the chemical potential of Si is at most its element's, and wherever it is lower, the vacancy costs less by as much.", "An element's sites are numbered in the order in which the structure lists them.", "The values leave out spin–orbit coupling.", "The remaining notes are on the crystal's structure and ground state.", "A real form can lie above another if it is made at high pressure or temperature. DFT can also misrank two forms, as r²SCAN puts rutile above anatase, and hcp Co above bcc."], "caution": "The crystal's structure or ground state is in some doubt; see the notes after the results.", "values": {"formation_energy_with_its_atom_put_in_its_element_eV": 1.52, "the_same_with_no_atom_moved_eV": 2.26, "element_as": "Si (space group Fd-3m)", "change_of_net_moment_muB": 0.0}, "structure": {"origin_choice": 2, "cell": {"a": 4.108, "c": 9.819}, "sites": [["Y", "2c", 0.25, 0.25, 0.2541], ["Ir", "2a", 0.75, 0.25, 0], ["Ir", "2c", 0.25, 0.25, 0.6288], ["Si", "2b", 0.75, 0.25, 0.5], ["Si", "2c", 0.25, 0.25, 0.8696]], "relaxed_in": "r²SCAN", "starting_structure": "a measured one from the Crystallography Open Database"}, "ground_state": {"method": "r²SCAN", "program": "dft", "energy_above_hull_meV_per_atom": 28, "magnetic_order": "none"}, "notes_on_the_results": {"notes": ["Of the sites that DFT relaxed, the cheapest is Si1. The energy with no atom moved is rough, since it adds the gain by relaxing as found on the relaxation's coarser k-points.", "Relaxing moves the nearest atoms: 4 Ir by 0.56 Å inwards. The distances that shorten by 0.4 Å or more, to under 3.6 Å, are 4 Ir–Ir from 3.85 to 3.01 Å and 2 Ir–Ir from 4.11 to 3.07 Å.", "The final run's finer k-points raised the vacancy's energy by 0.09 eV, which is included. A learned potential (PET-OMat) gave DFT its first guess, and found no other low minimum by pushing the atoms around this vacancy. From the undistorted crystal, DFT reached the same energy. A further site was relaxed only with that potential, which puts Si2 higher, though it can misrank them.", "The remaining notes are on the crystal's structure and ground state.", "The crystal lies 28 meV per atom above another structure of this formula, one from the Materials Project in space group I4/mmm."]}, "run_times": {"this_property": ["The learned potential PET-OMat, relaxations of a supercell with a vacancy (79 atoms, 2 defect positions): 37 s on 16 vCPUs (AMD EPYC).", "r²SCAN relaxation in a fixed cell, 3 runs (16 k-points): from 58 s (79 atoms, 5 steps) to 80 s (79 atoms, 9 steps) on 16 vCPUs (Intel Xeon), summing to 3.5 min.", "r²SCAN single point, 6 runs (79 atoms): from 38 s (16 k-points, spin-polarised) to 2.0 min (5×5×5 k-mesh) on 16 vCPUs, summing to 7.6 min.", "r²SCAN single point, 2 runs (10 atoms): 13 s (128 k-points) and 40 s (1,000 k-points) on 4 vCPUs (Intel Xeon).", "Together these used 3.2 vCPU-hours.", "Its runs, timed or not, include those on the perfect crystal, but not any shared ones behind its element's energy."]}}